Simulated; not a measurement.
{"material": "6 layers of WS₂, stacked as AbA BcB CaC BcB AbA BcB", "series": ["6 layers of WS₂: the stacking changes"], "method": "Plane-wave PAW DFT in VASP, with static nuclei and a dipole correction, for a free-standing stack. It's relaxed in r²SCAN+rVV10 at 380 eV and 12×12 k-points, and again in each of rev-vdW-DF2, optB86b-vdW and LDA, on that method's own lattice. The lattice is the lone layer's. HSE06-D3(BJ) gives single points on the r²SCAN+rVV10 structures, at 350 eV and 6×6 k-points. Levels are generalised Kohn–Sham ones, on the mesh and the lines of symmetry, or for HSE06 on its mesh and at the main method's edges and valleys. Spin–orbit coupling is left out unless it's named, and starts with spin were tried in r²SCAN+rVV10. Each layer's type of structure is assumed, and it may never have been made in that form. The stacking is chosen, and keeps its threefold symmetry. It needn't be the lowest. The FFT grids are set by hand, so that compared runs share them, and VASP warns wherever one is under its accurate size.", "definitions": "A stacking's letters are its planes' sites from the bottom, with capitals for the anions and a space between layers. Two layers are parallel if the sites run the same way from the first plane of each to its second. The binding energy is against the layers alone on the same lattice, per area of one interface, and a spacing is between the facing planes of atoms. The potential's step is the electrostatic potential in the vacuum above less that below, and so is positive where the dipole points up. An electron's vacuum level is that much higher below than above. The polarisation is the dipole per area, which is ε₀ times the step. The moved electrons are those that cross the middle of a gap as the layers are put together.", "known_errors": ["Against measurements, r²SCAN+rVV10's mean absolute error, as a share of their mean, is 16% for the steps of BN's and four dichalcogenides' parallel stacks of 2 to 6 layers (chiefly Wang et al., arXiv:2108.07659, and Cao et al., arXiv:2407.20303; 14 values, mostly too low; 18% in changes between like cases, with 13 of 16 the right way; mark met); 0.3% for hexagonal layers' lattice constants, against their bulk crystals' (11 values, mostly too high; 2.2% in changes between like cases, with 53 of 53 the right way; mark met); 1.6% for the distances between layers' middles, against their bulk crystals' (13 values, mostly too high; 3.4% in changes between like cases, with 67 of 67 the right way; mark met). The marks are our own, and were set beforehand.", "r²SCAN+rVV10's steps are 10% off measured ones in bilayers and 20% in thicker stacks, for BN and dichalcogenides. It puts MoS₂'s above those of WS₂, MoSe₂ and WSe₂, where the one study of all four puts it lowest.", "The LDA has no long-range dispersion. Its binding energies in an early sample of bilayers differ from r²SCAN+rVV10's by 34% (144 cases, mostly below, and 50% at worst).", "Band edges and gaps weren't checked against measurements. These methods' gaps, HSE06's included, are usually under a free layer's quasiparticle gap."], "layers": [{"layer": "WS₂", "structure": "trigonal prismatic (H)", "r²SCAN+rVV10": {"own_lattice_constant_A": 3.173, "strain_percent": 0.0, "size_of_its_own_step_V": 0.0}}], "each_layer_against_the_one_below": ["parallel", "parallel", "parallel", "parallel", "parallel"], "lattice_constant_A": {"r²SCAN+rVV10": 3.173, "rev-vdW-DF2": 3.17, "optB86b-vdW": 3.168, "LDA": 3.131}, "binding_energy_meV_per_A2": {"r²SCAN+rVV10": 22.39, "LDA": 12.09}, "spacings_from_the_bottom_A": {"r²SCAN+rVV10": [3.131, 3.12, 3.118, 3.12, 3.131], "rev-vdW-DF2": [3.052, 3.051, 3.051, 3.051, 3.052], "optB86b-vdW": [3.067, 3.065, 3.065, 3.066, 3.068], "LDA": [2.934, 2.941, 2.942, 2.943, 2.936]}, "potential's_step_mV": {"r²SCAN+rVV10": -52.4, "rev-vdW-DF2": -61.0, "optB86b-vdW": -57.3, "LDA": -81.5, "HSE06-D3(BJ)": -46.9}, "methods_agree_on_its_sign": "yes", "polarisation_pC_per_m": {"r²SCAN+rVV10": -0.464, "rev-vdW-DF2": -0.54, "optB86b-vdW": -0.507, "LDA": -0.722, "HSE06-D3(BJ)": -0.415}, "rise_of_the_mean_potential_at_the_atoms_from_each_layer_to_the_next_mV": {"r²SCAN+rVV10": [-46.4, -54.2, 54.7, 54.5, -60.4], "rev-vdW-DF2": [-52.2, -60.1, 60.2, 60.6, -68.4], "rev-vdW-DF2 with spin–orbit coupling": [-51.7, -59.6, 59.7, 60.0, -67.9], "optB86b-vdW": [-49.6, -56.7, 56.9, 57.1, -63.9], "LDA": [-67.1, -77.8, 77.3, 78.3, -90.7], "HSE06": [-41.6, -48.7, 49.1, 49.0, -54.1]}, "electrons_moved_up_across_each_gap_1e12_per_cm2": {"r²SCAN+rVV10": [1.64, 1.71, -1.71, -1.72, 1.72]}, "gap_eV": {"r²SCAN+rVV10": 1.218, "rev-vdW-DF2": 1.043, "rev-vdW-DF2 with spin–orbit coupling": 0.913, "optB86b-vdW": 1.073, "LDA": 0.911, "HSE06": 1.643}, "valence_and_conduction_edges_against_the_vacuum_above_eV": {"r²SCAN+rVV10": [-5.291, -4.073], "rev-vdW-DF2": [-5.329, -4.287], "rev-vdW-DF2 with spin–orbit coupling": [-5.324, -4.411], "optB86b-vdW": [-5.299, -4.225], "LDA": [-5.242, -4.331], "HSE06": [-5.493, -3.85]}, "their_places": {"r²SCAN+rVV10": ["Γ, with 3%, 20%, 39%, 27%, 9% and 2% on the layers from the bottom", "0.53 of the way from Γ to K, with 5%, 11%, 15%, 27%, 32% and 10% on the layers from the bottom"], "rev-vdW-DF2 with spin–orbit coupling": ["Γ, with 3%, 21%, 40%, 26%, 8% and 1% on the layers from the bottom", "0.53 of the way from Γ to K, with 5%, 10%, 13%, 26%, 35% and 11% on the layers from the bottom"], "HSE06": ["Γ, with 3%, 20%, 38%, 27%, 10% and 2% on the layers from the bottom", "K, with 0%, 0%, 0%, 0%, 100% and 0% on the layers from the bottom"]}, "r²SCAN+rVV10_structure": {"cell_A": [[2.7482, -1.5867, 0.0], [2.7482, 1.5867, 0.0], [0.0, 0.0, 49.0]], "fractional_positions": {"S": "0.0000 0.0000 0.1490; 0.0000 0.0000 0.2129; 0.3333 0.3333 0.2768; 0.3333 0.3333 0.3406; 0.6667 0.6667 0.4043; 0.6667 0.6667 0.4682; 0.3333 0.3333 0.5318; 0.3333 0.3333 0.5957; 0.0000 0.0000 0.6594; 0.0000 0.0000 0.7232; 0.3333 0.3333 0.7871; 0.3333 0.3333 0.8510", "W": "0.3333 0.3333 0.1809; 0.6667 0.6667 0.3087; 0.0000 0.0000 0.4362; 0.6667 0.6667 0.5638; 0.3333 0.3333 0.6913; 0.6667 0.6667 0.8191"}}, "run_times": ["r²SCAN+rVV10 relaxation in VASP, 3 runs (3 atoms): 62 to 104 s each on 8 vCPUs (AMD EPYC).", "r²SCAN+rVV10 relaxation in VASP (18 atoms): 793 s on 16 vCPUs (AMD EPYC).", "r²SCAN+rVV10 single point and bands in VASP (18 atoms): 529 s on 32 vCPUs (AMD EPYC).", "rev-vdW-DF2 relaxation in VASP, 2 runs (3 atoms): 58 to 80 s each on 8 vCPUs (AMD EPYC).", "rev-vdW-DF2 relaxation in VASP (18 atoms): 272 s on 16 vCPUs (AMD EPYC).", "rev-vdW-DF2 single point and bands in VASP (18 atoms): 257 s on 32 vCPUs (AMD EPYC).", "rev-vdW-DF2 single point and bands with spin–orbit coupling in VASP (18 atoms): 1,333 s on 32 vCPUs (AMD EPYC).", "optB86b-vdW relaxation in VASP, 2 runs (3 atoms): 81 to 82 s each on 8 vCPUs (AMD EPYC).", "optB86b-vdW relaxation in VASP (18 atoms): 467 s on 16 vCPUs (Intel Xeon).", "optB86b-vdW single point and bands in VASP (18 atoms): 329 s on 32 vCPUs (AMD EPYC).", "LDA relaxation in VASP, 2 runs (3 atoms): 35 to 49 s each on 8 vCPUs (AMD EPYC).", "LDA relaxation in VASP (18 atoms): 526 s on 16 vCPUs (Intel Xeon).", "LDA single point and bands in VASP (18 atoms): 322 s on 32 vCPUs (AMD EPYC).", "r²SCAN+rVV10 single points with spin in VASP (18 atoms): 1,305 s on 16 vCPUs (AMD EPYC).", "r²SCAN+rVV10 single points of the layers, together and alone, in VASP (18 atoms): 743 s on 16 vCPUs (AMD EPYC).", "HSE06-D3(BJ) single point in VASP (18 atoms): 2,026 s on 32 vCPUs (AMD EPYC)."]}